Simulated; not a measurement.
{"formula": "Cs2K5O2Br3", "space_group": "I4/mmm", "property": "effective masses", "method": {"name": "r²SCAN+rVV10 without spin–orbit coupling or phonons, as the bare bands' conductivity masses, averaged over each edge's carriers at 300 K", "program": "The DFT code and BoltzTraP2 26.3.1", "known_error": "In our tests against HSE06 with spin–orbit coupling, r²SCAN's mean masses were 8% off for the electrons of 12 semiconductors and 13% off for the holes of nine, which were mostly too light."}, "notes": ["A carrier's mass is the harmonic mean over directions.", "The distance to the next band is the least at one k-point, among the states within 0.1 eV of the edge.", "The remaining notes are on the crystal's structure and ground state.", "The gap in r²SCAN+rVV10 is typically 20 to 30% too narrow, by our tests."], "caution": "Some of these results are doubtful; see the notes after them.", "structure": {"cell": {"a": 5.203, "c": 27.815}, "sites": [["Cs", "4e", 0, 0, 0.191], ["K", "2a", 0, 0, 0], ["K", "8g", 0, 0.5, 0.0909], ["O", "4e", 0, 0, 0.0933], ["Br", "2b", 0, 0, 0.5], ["Br", "4e", 0, 0, 0.3284]], "relaxed_in": "r²SCAN+rVV10", "starting_structure": "a calculated one from the Alexandria database"}, "values": {"electron_mass_mₑ": 0.4, "electron_masses_by_direction_mₑ": {"in the ab plane": 0.39, "along c": 0.43}, "electron_density_of_states_mass_mₑ": 0.4, "effective_density_of_conduction_states_at_300_K_per_cm3": 6.2e+18, "conduction_bottom_at": "Γ", "distance_to_the_next_conduction_band_eV": 0.51, "hole_mass_mₑ": 2.4, "hole_masses_by_direction_mₑ": {"in the ab plane": 1.7, "along c": 26}, "hole_density_of_states_mass_mₑ": 5.7, "effective_density_of_valence_states_at_300_K_per_cm3": 3.4e+20, "valence_top_at": "Γ", "distance_to_the_next_valence_band_eV": 0.0}, "ground_state": {"method": "r²SCAN+rVV10", "program": "dft", "energy_above_hull_meV_per_atom": 0, "magnetic_order": "none"}, "notes_on_the_results": {"notes": ["Two bands meet at the valence top, to within 5 meV.", "A check of the slopes at some points suggests that the interpolation makes the holes about 12% too heavy."]}, "run_times": {"this_property": ["r²SCAN+rVV10 single point with band energies, 2 runs (12 atoms, 25 k-points): 6 s (bands at 1 k-point) and 11 s (bands at 21 k-points) on 4 vCPUs (Intel Xeon).", "r²SCAN+rVV10 single point with band energies, 5 runs (12 atoms, 25 k-points): from 7 s (bands at 58 k-points) to 17 s (bands at 320 k-points) on 16 vCPUs (Intel Xeon), summing to 58 s.", "BoltzTraP2, band interpolation and Boltzmann transport (12 atoms, 8 bands, 379 irreducible k-points): 7 s on 4 vCPUs (AMD EPYC).", "Together these used 17 vCPU-minutes."]}}